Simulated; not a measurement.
{"material": "amorphous Ni₆₈Si₂₇W₅", "family": "amorphous metals", "design": {"base": "Ni", "second": "W", "second_percent": 5, "third": "Si", "third_percent": 27, "fourth": null, "fourth_percent": 0}, "nominal_atomic_percent": {"Ni": 68.0, "Si": 27.0, "W": 5.0}, "method": "One cell of this glass, which learned potentials quenched from the melt and DFT then relaxed. One cell's values scatter about the glass's. So fast a quench leaves more disorder than a real glass has, and the composition may really crystallise or unmix. VASP then calculated the cells in r²SCAN at one k-point, without spin. A cell counts as relaxed if no force is over 0.15 eV/Å. For the moduli, our DFT code relaxed the atoms of this cell further, to a tolerance of 0.01 eV/Å, in r²SCAN at one k-point, at VASP's volume and with spin treated as in VASP. Atoms moved by up to 0.71 Å, so the moduli are of a slightly different structure from the other values'. Our DFT code then relaxed the atoms again under each of six strains, at ±1%. A cell gives no moduli if an atom then moves by over 0.15 Å. One k-point is coarse for a metal, so a finer mesh could move the moduli either way. The moduli are Voigt's averages, an upper bound. Neighbours are counted within the mean of their solid-angle shells, and their means are over the atoms. The mean bond length averages each kind of bond's median. The formation energy is from the elements' crystals and molecules, whose runs had their own cutoff and k-meshes, with no correction.", "check_against_measurements": {"summary": "Against measurements on amorphous metals, this method's mean error, and its root-mean-square error in a change, were: density 3% high and 9% (31 cases); Young's modulus 9% low and 17% (58 cases, and 2 with no value). Over amorphous materials of all sorts, they were 1% high and 2% for 50 bond lengths, and 1% high and 13% for 53 coordination numbers. No formation energy or thermal conductivity was compared. Magnetisations were compared almost only for alloys rich in Fe, Co and Ni. The spins start parallel, so a dilute alloy can keep a moment here and really be no ferromagnet, as Co₄₅Y₅₅ did, with 0.12 T. Moduli for which DFT relaxed the atoms under strain, as here, weren't compared with measurements. In those that were, a learned potential proposed how the atoms shift, which relaxes them less fully, and so gives stiffer values. So this record's method is probably further below measured moduli, on average, than that comparison shows.", "properties": {"density": {"bar": "missed, with an error in a change of 9%, against a bar of 5.5% and 80% for predicting no change", "least_change_taken_as_resolved": "10%"}, "Young's modulus": {"bar": "unchecked", "least_change_taken_as_resolved": "22%"}}}, "atoms_in_the_cell": {"Ni": 68, "Si": 27, "W": 5}, "density_g_per_cm3": 8.468, "youngs_modulus_gpa": 157.372, "mean_coordination": 11.98, "mean_bond_length_angstrom": 2.493, "formation_energy_ev_per_atom": -0.306, "bulk_modulus_gpa": 209.605, "shear_modulus_gpa": 57.232, "failures": [], "structure_from_the_learned_potential": {"cubic_cell_side_angstrom": 10.372, "positions_angstrom": {"Ni": [[3.621, 0.834, 9.556], [8.739, 4.408, 0.715], [6.876, 0.849, 4.555], [5.433, 4.567, 4.368], [7.376, 6.68, 0.534], [7.524, 6.746, 8.47], [0.199, 6.772, 5.824], [5.581, 8.718, 3.301], [3.493, 6.498, 8.265], [0.89, 5.845, 3.64], [0.86, 1.64, 2.776], [3.388, 7.392, 0.175], [1.553, 10.19, 8.584], [6.975, 0.232, 2.121], [8.848, 2.313, 9.643], [7.46, 9.088, 7.407], [2.332, 5.555, 5.852], [6.153, 2.613, 2.89], [3.468, 9.407, 4.318], [10.225, 9.194, 10.169], [4.534, 1.194, 5.102], [6.907, 1.059, 7.033], [10.322, 4.167, 9.152], [2.613, 10.228, 2.239], [9.751, 9.011, 5.745], [7.793, 3.605, 4.582], [8.478, 6.118, 4.42], [2.09, 3.062, 9.854], [9.132, 0.008, 3.628], [5.6, 4.984, 8.456], [9.702, 7.997, 7.944], [5.291, 1.611, 0.743], [7.029, 5.033, 6.452], [1.105, 10.019, 4.337], [3.166, 4.261, 7.963], [3.594, 3.384, 5.722], [2.021, 3.715, 1.932], [9.317, 5.445, 7.357], [0.532, 0.755, 6.566], [7.639, 8.79, 4.602], [1.16, 0.872, 0.394], [9.744, 3.929, 2.927], [8.543, 8.756, 1.604], [4.73, 1.874, 7.471], [4.07, 5.056, 0.026], [9.913, 2.141, 4.849], [5.565, 7.404, 7.32], [1.509, 7.788, 9.051], [3.895, 8.862, 8.578], [2.833, 5.971, 2.009], [3.645, 2.525, 3.267], [3.924, 6.824, 4.143], [6.599, 2.595, 8.882], [1.082, 7.652, 1.327], [2.472, 1.906, 7.657], [6.298, 4.199, 0.393], [5.248, 6.64, 1.751], [7.228, 0.327, 9.969], [9.216, 6.388, 2.095], [3.369, 7.849, 6.277], [9.125, 0.245, 8.302], [3.105, 10.251, 6.615], [1.827, 5.547, 9.996], [10.079, 8.041, 3.55], [7.142, 4.997, 2.579], [9.189, 0.863, 1.221], [6.181, 6.912, 4.968], [1.434, 3.535, 4.363]], "Si": [[1.812, 7.777, 4.502], [4.617, 5.561, 6.325], [3.05, 1.854, 1.197], [8.697, 0.5, 5.908], [3.547, 8.146, 2.325], [5.431, 7.015, 9.667], [0.429, 1.78, 8.696], [3.157, 4.745, 3.862], [0.325, 9.727, 2.093], [6.056, 2.86, 5.858], [5.567, 10.319, 8.486], [9.811, 4.526, 5.16], [7.901, 4.553, 8.953], [0.091, 2.855, 0.883], [7.388, 2.32, 0.918], [2.471, 9.384, 0.113], [7.223, 7.294, 2.809], [4.801, 4.348, 2.09], [4.419, 3.054, 9.418], [2.199, 1.513, 5.119], [0.592, 5.298, 1.416], [1.318, 8.764, 6.891], [1.159, 5.889, 7.871], [4.877, 0.52, 2.93], [8.436, 2.036, 3.099], [8.043, 8.645, 9.678], [8.14, 7.246, 6.309]], "W": [[0.996, 3.523, 6.82], [5.12, 9.404, 0.642], [8.785, 2.868, 7.128], [9.73, 6.59, 9.94], [5.445, 9.358, 5.869]]}}, "structure_relaxed_by_dft": {"cubic_cell_side_angstrom": 10.359, "positions_angstrom": {"Ni": [[3.573, 0.734, 9.669], [8.667, 4.398, 0.739], [7.075, 1.116, 4.588], [5.439, 4.52, 4.409], [7.355, 6.7, 0.503], [7.514, 6.762, 8.446], [0.2, 6.772, 5.811], [5.465, 8.658, 3.148], [3.456, 6.43, 8.157], [0.997, 5.822, 3.628], [0.892, 1.581, 2.784], [3.326, 7.312, 0.143], [1.524, 10.165, 8.57], [7.005, 0.092, 2.106], [8.774, 2.361, 9.637], [7.349, 9.151, 7.586], [2.323, 5.561, 5.858], [6.217, 2.66, 2.823], [3.492, 9.506, 4.29], [10.271, 9.168, 10.173], [4.7, 1.29, 5.267], [6.774, 1.041, 7.01], [10.273, 4.167, 9.135], [3.064, 0.013, 2.054], [9.745, 8.966, 5.622], [7.813, 3.67, 4.566], [8.451, 6.206, 4.451], [2.036, 3.11, 9.854], [9.225, 0.037, 3.593], [5.589, 4.961, 8.44], [9.64, 8.057, 7.897], [5.152, 1.414, 0.979], [7.001, 5.109, 6.43], [1.162, 10.034, 4.338], [3.167, 4.182, 7.998], [3.58, 3.404, 5.767], [1.904, 3.714, 2.045], [9.28, 5.431, 7.29], [0.496, 0.751, 6.546], [7.638, 8.838, 4.379], [1.188, 0.879, 0.401], [9.787, 3.933, 2.902], [8.672, 8.692, 1.63], [4.657, 1.991, 7.587], [4.054, 5.018, 0.022], [9.818, 2.137, 4.88], [5.556, 7.426, 7.267], [1.474, 7.755, 8.94], [3.839, 8.754, 8.623], [2.869, 5.879, 1.978], [3.692, 2.455, 3.285], [3.854, 6.802, 4.09], [6.608, 2.639, 8.789], [1.067, 7.582, 1.329], [2.41, 1.858, 7.699], [6.259, 4.058, 0.438], [5.215, 6.66, 1.673], [7.04, 0.295, 9.871], [9.199, 6.35, 2.119], [3.423, 7.887, 6.212], [9.102, 0.258, 8.378], [3.263, 10.239, 6.696], [1.804, 5.543, 9.949], [10.165, 8.02, 3.51], [7.087, 5.042, 2.597], [9.18, 0.801, 1.16], [6.125, 6.934, 4.887], [1.43, 3.444, 4.408]], "Si": [[1.827, 7.802, 4.535], [4.598, 5.594, 6.288], [2.979, 2.048, 1.175], [8.636, 0.385, 6.033], [3.386, 8.094, 2.281], [5.385, 6.969, 9.591], [0.378, 1.778, 8.713], [3.158, 4.681, 3.888], [0.475, 9.717, 2.087], [6.095, 2.993, 6.026], [5.372, 10.281, 8.366], [9.841, 4.588, 5.096], [7.875, 4.586, 8.951], [0.026, 2.812, 0.899], [7.287, 2.133, 0.875], [2.356, 9.279, 0.126], [7.185, 7.307, 2.728], [4.817, 4.405, 2.137], [4.449, 3.004, 9.556], [2.32, 1.459, 5.185], [0.567, 5.287, 1.366], [1.337, 8.798, 6.834], [1.131, 5.844, 7.825], [5.133, 0.547, 3.22], [8.5, 2.068, 3.009], [8.086, 8.673, 9.743], [7.997, 7.406, 6.288]], "W": [[0.961, 3.475, 6.815], [5.174, 9.227, 0.604], [8.711, 2.871, 7.061], [9.69, 6.569, 9.879], [5.569, 9.341, 5.698]]}}, "run_times": ["tight r²SCAN relaxation in our DFT code, 6 runs (100 atoms): 25 to 58 s each on 16 vCPUs (AMD EPYC, Intel Xeon).", "r²SCAN relaxations in our DFT code at a strain of each sign, 28 runs (100 atoms): 34 to 119 s each on 16 vCPUs (AMD EPYC, Intel Xeon)."]}